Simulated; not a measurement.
{"formula": "Na3Tl2TaSe6", "space_group": "C2/m", "property": "plasma frequency and Fermi velocity", "method": {"name": "r²SCAN+rVV10", "program": "The DFT code and BoltzTraP2 26.3.1", "known_error": "In our tests on 28 metals, its plasma frequencies missed the measured ones by 13% in the median and were mostly too high, most of all in the magnets Fe and FeSn, at 1.7 and 2.6 times the measured."}, "notes": ["BoltzTraP2 interpolated the bands from 12530 irreducible k-points. The sums over the Fermi surface are at 300 K, without spin–orbit coupling. The plasma frequency is Drude's, unscreened. All electrons are taken to have one mean free path λ, which isn't calculated. Correlations that make electrons heavier are left out."], "structure": {"cell": {"a": 7.154, "b": 12.354, "c": 7.101, "beta": 110.05}, "sites": [["Na", "2a", 0, 0, 0], ["Na", "4g", 0, 0.3215, 0], ["Tl", "4h", 0, 0.1645, 0.5], ["Ta", "2d", 0, 0.5, 0.5], ["Se", "4i", 0.284, 0, 0.7267], ["Se", "8j", 0.2235, 0.3514, 0.7275]], "relaxed_in": "r²SCAN+rVV10", "starting_structure": "a calculated one from the Alexandria database"}, "values": {"plasma_frequency_eV": 1.97, "rms_fermi_velocity_1e5_m_per_s": 5.14, "resistivity_times_mean_free_path_1e-16_ohm_m2": 68.5, "lowest_plasma_frequency_eV": 0.3, "highest_plasma_frequency_eV": 2.48, "resistivity_times_mean_free_path_along_best_axis_1e-16_ohm_m2": 43.5, "resistivity_times_mean_free_path_along_worst_axis_1e-16_ohm_m2": null}, "ground_state": {"method": "r²SCAN+rVV10", "program": "dft", "energy_above_hull_meV_per_atom": 23, "magnetic_order": "none"}, "notes_on_the_results": {"notes": ["The plasma frequency is 2.48 eV along a, 2.32 along b and 0.30 normal to the ab plane, with a root mean square of 1.97. On their own k-mesh, these sums have 0.14 states per eV and atom at the Fermi level.", "The resistivity times λ is 43.5 × 10⁻¹⁶ Ω m² along a, 49.1 along b and 2100 normal to the ab plane, with a harmonic mean of 68.5. A product of over 999 isn't given as a value, since it is only rough, and the k-mesh's noise can make it far too low."]}, "run_times": {"this_property": ["r²SCAN+rVV10 single point with band energies, 19 runs (12 atoms, 180 k-points): from 10 s (bands at 88 k-points) to 2.3 min (bands at 1,790 k-points) on 16 vCPUs, summing to 22 min.", "BoltzTraP2, band interpolation and Boltzmann transport, 4 runs (12 atoms, 2 bands): from 3 s (88 irreducible k-points) to 9 s (1,630 irreducible k-points) on 4 vCPUs (AMD EPYC), summing to 19 s.", "BoltzTraP2, band interpolation and Boltzmann transport, 2 runs (12 atoms, 2 bands): 44 s (4,578 irreducible k-points) and 5.8 min (12,530 irreducible k-points) on 32 vCPUs (AMD EPYC).", "Together these used 9.3 vCPU-hours."]}}